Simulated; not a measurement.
{"formula": "MgHgTe2", "space_group": "I-42d", "property": "point defect", "of": {"defect": "La on Hg's site"}, "method": {"name": "HSE06 supercell at one k-point, with the atoms held where r²SCAN+rVV10 left them after a search in PBEsol, and corrected for its size", "program": "VASP 6.6.1, with our DFT code for the band gap and the permittivities, and pydefect 0.10.1 for the correction"}, "notes": ["Charges from +1 to −1 were calculated, in a supercell of 48 atoms whose images lie 12.1 Å apart. There, at one mean-value k-point, away from Γ, VASP relaxed twelve defect structures with PBEsol, and then, with r²SCAN+rVV10, the best at each charge that the defect held. A relaxation stops, often at its first step in the second functional, once it is predicted to gain under 4 meV more in the first or 8 meV in the second, and that gain is counted. One that runs out of steps may have up to 50 meV left. The size correction (after Kumagai and Oba) uses a static permittivity of 12.3 to 13.8 by axis.", "Where La has a partly filled d or f shell, its levels are less sure, since its structures and spins come from semilocal functionals, and a hybrid too can misplace such a shell.", "Only the nearest neighbours are listed, so longer bonds may be left out.", "A shallow level's depth isn't the hybrid's own, since the model takes its mass and permittivity from the study in r²SCAN.", "The remaining notes are on the crystal's structure and ground state.", "The gap in r²SCAN+rVV10 is typically 20 to 30% too narrow, by our tests.", "With spin–orbit coupling a gap in r²SCAN+rVV10 is usually too narrow, so it needn't be nearer the real one than the gap without."], "caution": "Some of these results are doubtful; see the notes after them.", "structure": {"cell": {"a": 6.464, "c": 13.029}, "sites": [["Mg", "4a", 0, 0, 0], ["Hg", "4b", 0, 0, 0.5], ["Te", "8d", 0.2431, 0.25, 0.125]], "relaxed_in": "r²SCAN+rVV10", "starting_structure": "a calculated one from the Alexandria database"}, "values": {"host_band_gap_eV": 1.63, "stable_charges": [1, 0], "transition_levels": [{"charges": "+1/0", "above_valence_band_eV": 1.62, "below_conduction_band_eV": 0.01, "kind": "shallow donor"}]}, "ground_state": {"method": "r²SCAN+rVV10", "program": "our DFT code", "energy_above_hull_meV_per_atom": 15, "magnetic_order": "none"}, "notes_on_the_results": {"notes": ["VASP then ran HSE06 on three of the defect's structures and on the perfect cell, with the atoms held. Those are the states that were stable in r²SCAN or might become so, with any other spin that lay lowest in PBEsol but that neither of the two could hold, and the hybrid hasn't tested any other charge. The valence-band top is the perfect cell's highest level, moved by r²SCAN's step from its k-point to the true top, and the gap of 1.6 eV is HSE06's by our DFT code. These values leave out spin–orbit coupling, which narrows the ground state's gap by 0.24 eV.", "As the Fermi level rises through the gap, the defect's charge goes from +1 to 0. (+1/0) is shallow: no deeper state of its electron was found, and a hydrogen-like model with a calculated band mass of 0.14 free-electron masses binds it by roughly 0.012 eV. No negative state was found to be stable in the gap (though the crossing (+1/−1) lies only 0.08 eV inside the conduction band).", "Counting from the valence-band top, the study from r²SCAN+rVV10's energies, in the same gap, has (+1/−1) at 1.48 eV.", "At a charge of +1, it has 4 Te at 3.08 Å, where Hg had 4 Te at 2.83 Å.", "Another form of this crystal is 3 meV per atom lower, so this one may be unstable to a distortion that this supercell can't hold."], "on_the_method": {"known_error": "Twenty donors' levels were 0.13 eV from measured ones on average, but the eight deeper than 0.1 eV were 0.3 off and the worst 1.2."}}, "run_times": {"this_property": ["Our DFT code, r²SCAN single point, 2 runs (8 atoms): 9 s (32 k-points) and 13 s (147 k-points) on 4 vCPUs (AMD EPYC).", "Our DFT code, r²SCAN single point with band energies, 3 runs (8 atoms): from 9 s (32 k-points, bands at 3 k-points) to 14 s (75 k-points, bands at 4 k-points) on 4 vCPUs (AMD EPYC), summing to 36 s.", "Our DFT code, HSE06 single point (8 atoms, 75 k-points): 50 s on 16 vCPUs (AMD EPYC).", "Our DFT code, r²SCAN DFPT Γ-point phonons, permittivity and Born charges with their ground state (8 atoms, 75 k-points, further k-points of its own for the field's response): 32 s on 16 vCPUs (AMD EPYC).", "pydefect, finite-size charge corrections, 15 runs: 2 to 3 s each on 4 vCPUs (AMD EPYC), summing to 32 s.", "Its runs, timed or not, include those on the perfect crystal, and the semilocal search for the defect's structures."]}}